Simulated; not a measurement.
{"material": "HfO2 with Er on 12.5% of the cation sites and compensating vacancies on 3.12% of the O sites, stress-free", "wanted": "its permittivity, stiffness and piezoelectric constants", "series": ["HfO2 with 4 X on cation sites and 2 anion vacancies, in a cell of 32 formula units, stress-free: the element X changes", "HfO2 with 2n Er on cation sites and n anion vacancies, in a cell of 32 formula units, stress-free: the number n changes", "Fluorite oxides with 4 Er on cation sites and 2 anion vacancies, in a cell of 32 formula units, stress-free: the host changes"], "method": "Plane-wave PAW DFT in our DFT code, at 0 K, in a neutral periodic cell of 32 formula units, Hf28Er4O62, with a smooth cutoff centred at 570 eV (510 in HSE06). Structures were searched with the learned potential PET-MAD, and relaxed on the forces of r²SCAN+rVV10. The cations are in one fixed quasi-random arrangement. Vacancies and guest anions are on the lowest sites that a search of each stress-free phase found. The search for the tetragonal phase leans against forms in which Hf and Zr lose their eighth bond, so such a form can lie lower. The cell's edges are relaxed and its angles held, but for the monoclinic one. The 4f shell of Er is held in the core. Values in r²SCAN, PBEsol, LDA and HSE06 are each relaxed again in that functional, on its own lattice. Gaps are between the last filled and the first empty level on four k-points that include Γ, after a search for lower electronic states. Optical permittivities and Born charges are by perturbation theory, on k-points that our DFT code refines. The ions' harmonic response, the stiffness and the Berry phases are by finite differences on the k-point (¼, ¼, ¼), and in HSE06 on those four points.", "definitions": "Permittivities are relative and at fixed strain, stiffnesses are at fixed field, and piezoelectric constants are the proper ones. All are those of one domain, with no part from moving walls, hopping defects or a change of phase. Axes 1, 2 and 3 are x, y and z, which lie along or near each cell's a, b and c. In the polar phase a is the long axis, and c points along the polarisation as counted from the fluorite structure. The tetragonal phase has a cell like the fluorite's, and its fourfold axis is that of its largest shift, which is usually a. d33f is along c, with the plane across it clamped. A mean is a third of the trace. The effective polar frequency is that at which one vibration with all the Born charges' strength would give the ions' part of the permittivity. The shifts are means along axis 3, for a field or a strain along it, and linearity is tested only there. Coordinations are Hoppe's effective ones.", "known_errors": ["Mean errors of r²SCAN+rVV10 against measurements at room temperature, with marks that were set beforehand: monoclinic and polar fluorites' static permittivity, 17% on 4 values (mark 25%); bulk yttria-stabilised zirconia's static permittivity, 21% on 4 values (mark 20%) and 44% on 1 change with doping, which misses; doped tetragonal and cubic films' static permittivity, 41% on 6 values (mark 25%), which misses; yttria-stabilised zirconia's optical permittivity, 9% on 1 value (mark 10%).", "For HfO2 and its alloys alone, the sizes were off by these amounts: static permittivity −31 to +145% (8 values).", "For ZrO2 and its alloys alone, the sizes were off by these amounts: static permittivity −11 to +27% (6 values); optical permittivity +9% (1 value).", "Laboratories differ by up to about half on these permittivities. Stiffnesses, piezoelectric constants, strained films and uncompensated vacancies weren't checked against measurements.", "Against denser k-meshes, in one or two doped cells, the semilocal permittivities, stiffnesses and e33 moved by 0.2% at most, and the shears' e by under 2%, but the one k-point splits tetragonal HfO2's two equal principal values by up to 6%.", "In 16 polar cells VASP, along our DFT code's patterns of shifts, differed on average by 2.9% in the ions' part of ε33, 3.7% in e33 and 0.6% in C33.", "In 3 doped hafnias, the standard deviation between two or three quasi-random arrangements was 0 to 2% in the monoclinic phase's mean static permittivity, 1 to 5% in the polar one's, 18 to 39% in the tetragonal one's and 7 to 43% in e33.", "In 5 doped zirconias, the standard deviation between two or three quasi-random arrangements was 0 to 1% in the monoclinic phase's mean static permittivity, 1 to 10% in the polar one's, 2 to 7% in the tetragonal one's and 3 to 32% in e33."], "doubts": ["Some of these results are doubtful; see the notes after them."], "phases": {"polar orthorhombic (Pca2₁)": {"mean_static_permittivity": {"r²SCAN+rVV10": 21.9, "r²SCAN": 22.1, "PBEsol": 23.5, "LDA": 22.6, "HSE06": 21.6}, "static_permittivity_11_22_33": {"r²SCAN+rVV10": [19.0, 22.0, 24.7], "r²SCAN": [19.3, 22.7, 24.4], "PBEsol": [20.3, 23.8, 26.5], "LDA": [19.6, 22.9, 25.3], "HSE06": [18.7, 21.9, 24.4]}, "mean_optical_permittivity": {"r²SCAN+rVV10": 4.6, "r²SCAN": 4.57, "PBEsol": 4.99, "LDA": 5.01, "HSE06": 4.3}, "e33_C_per_m2": {"r²SCAN+rVV10": -0.7, "r²SCAN": -0.66, "PBEsol": -0.6, "LDA": -0.77, "HSE06": -0.59}, "e31_C_per_m2": {"r²SCAN+rVV10": -0.07, "r²SCAN": -0.57, "PBEsol": 0.07, "LDA": 0.31, "HSE06": -0.46}, "e32_C_per_m2": {"r²SCAN+rVV10": -1.06, "r²SCAN": -1.04, "PBEsol": -0.98, "LDA": -0.97, "HSE06": -0.96}, "e15_C_per_m2": {"r²SCAN+rVV10": 0.25, "r²SCAN": 0.09, "PBEsol": 0.27, "LDA": 0.33, "HSE06": 0.11}, "e24_C_per_m2": {"r²SCAN+rVV10": 0.66, "r²SCAN": 0.63, "PBEsol": 0.7, "LDA": 0.8, "HSE06": 0.58}, "d33_pm_per_V": {"r²SCAN+rVV10": -1.1, "r²SCAN": -0.7, "PBEsol": -1.0, "LDA": -1.8, "HSE06": -0.6}, "d31_pm_per_V": {"r²SCAN+rVV10": 2.4, "r²SCAN": -0.1, "PBEsol": 3.1, "LDA": 3.4, "HSE06": 0.3}, "d32_pm_per_V": {"r²SCAN+rVV10": -3.3, "r²SCAN": -2.5, "PBEsol": -3.5, "LDA": -3.2, "HSE06": -2.3}, "d15_pm_per_V": {"r²SCAN+rVV10": 4.5, "r²SCAN": 1.7, "PBEsol": 5.4, "LDA": 5.4, "HSE06": 2.0}, "d24_pm_per_V": {"r²SCAN+rVV10": 8.4, "r²SCAN": 8.0, "PBEsol": 9.5, "LDA": 10.7, "HSE06": 7.3}, "d33f_pm_per_V": {"r²SCAN+rVV10": -1.57, "r²SCAN": -1.56, "PBEsol": -1.3, "LDA": -1.78, "HSE06": -1.31}, "C11_C22_C33_GPa": {"r²SCAN+rVV10": [351, 390, 393], "r²SCAN": [342, 385, 391], "PBEsol": [332, 372, 376], "LDA": [364, 397, 399], "HSE06": [330, 390, 394]}, "C23_C13_C12_GPa": {"r²SCAN+rVV10": [134, 118, 151], "r²SCAN": [132, 111, 142], "PBEsol": [130, 113, 144], "LDA": [142, 132, 161], "HSE06": [130, 103, 136]}, "C44_C55_C66_GPa": {"r²SCAN+rVV10": [80, 61, 107], "r²SCAN": [79, 62, 104], "PBEsol": [74, 55, 100], "LDA": [76, 67, 105], "HSE06": [80, 60, 103]}, "Hill_bulk_and_shear_moduli_GPa": {"r²SCAN+rVV10": [214, 94], "r²SCAN": [208, 94], "PBEsol": [204, 88], "LDA": [225, 94], "HSE06": [204, 94]}, "gap_eV": {"r²SCAN+rVV10": 4.27, "r²SCAN": 4.33, "PBEsol": 3.83, "LDA": 3.83, "HSE06": 5.44}, "lattice_constants_A": {"r²SCAN+rVV10": [5.241, 5.053, 5.104], "r²SCAN": [5.259, 5.065, 5.119], "PBEsol": [5.237, 5.052, 5.101], "LDA": [5.185, 5.013, 5.057], "HSE06": [5.257, 5.071, 5.121]}, "what_explains_them_in_r²SCAN+rVV10": {"volume_per_cation_site_A3": 33.79, "density_g_per_cm3": 10.225, "by_element": {"Er": {"coordination": 6.8, "bond_A": 2.277, "bader_charge_e": 2.21, "mean_born_charge_e": 3.9, "shift_against_O_pm_per_MV_per_cm": 0.95, "shift_against_O_pm_per_percent_of_strain": -1.07}, "Hf": {"coordination": 6.5, "bond_A": 2.124, "bader_charge_e": 2.72, "mean_born_charge_e": 5.13, "shift_against_O_pm_per_MV_per_cm": 0.89, "shift_against_O_pm_per_percent_of_strain": -0.58}, "O": {"coordination": 3.4, "bond_A": 2.136, "bader_charge_e": -1.37, "mean_born_charge_e": -2.57}}, "largest_shear_stress_that_the_held_shape_leaves_GPa": 0.9, "anions'_mean_polar_shift_A": 0.243, "vacancies'_and_guest_anions'_sites": [{"what": "anion vacancy", "bonded_sites": ["Er", "Hf", "Hf"], "nearest_dopant_A": 2.0, "nearest_vacancy_A": 5.8}, {"what": "anion vacancy", "bonded_sites": ["Hf", "Hf", "Hf"], "nearest_dopant_A": 3.4, "nearest_vacancy_A": 5.8}], "effective_polar_frequency_per_cm": 290, "ions'_part_of_the_permittivity_33": {"linear": 20.2, "between fields of ±1 MV/cm": 20.2}, "with_the_ions_clamped": {"e33_C_per_m2": 0.5, "C33_GPa": 436}, "ions'_part_of_e33_C_per_m2": {"linear": -1.2, "between strains of ±0.5%": -1.21}}}, "tetragonal (P4₂/nmc)": {"mean_static_permittivity": {"r²SCAN+rVV10": 29.5, "r²SCAN": 29.4, "PBEsol": 29.9, "LDA": 31.7, "HSE06": 28.1}, "static_permittivity's_principal_values": {"r²SCAN+rVV10": [26.4, 29.9, 32.1], "r²SCAN": [26.7, 29.6, 31.8], "PBEsol": [28.1, 30.1, 31.6], "LDA": [29.4, 31.3, 34.5], "HSE06": [25.8, 28.6, 30.0]}, "mean_optical_permittivity": {"r²SCAN+rVV10": 4.65, "r²SCAN": 4.62, "PBEsol": 5.04, "LDA": 5.07, "HSE06": 4.35}, "Hill_bulk_and_shear_moduli_GPa": {"r²SCAN+rVV10": [211, 54]}, "gap_eV": {"r²SCAN+rVV10": 4.88, "r²SCAN": 4.9, "PBEsol": 4.32, "LDA": 4.26, "HSE06": 6.02}, "lattice_constants_A": {"r²SCAN+rVV10": [5.099, 5.102, 5.121], "r²SCAN": [5.113, 5.111, 5.143], "PBEsol": [5.098, 5.096, 5.122], "LDA": [5.05, 5.051, 5.067], "HSE06": [5.113, 5.111, 5.139]}, "share_of_Hf_and_Zr_with_eight_bonds_of_those_that_vacancies_allow": {"r²SCAN+rVV10": 0.57, "r²SCAN": 0.57, "PBEsol": 0.57, "LDA": 0.71, "HSE06": 0.52}, "what_explains_them_in_r²SCAN+rVV10": {"volume_per_cation_site_A3": 33.31, "density_g_per_cm3": 10.375, "by_element": {"Er": {"coordination": 7.7, "bond_A": 2.323, "bader_charge_e": 2.23, "mean_born_charge_e": 3.94, "shift_against_O_pm_per_MV_per_cm": 1.15}, "Hf": {"coordination": 6.7, "bond_A": 2.135, "bader_charge_e": 2.73, "mean_born_charge_e": 5.2, "shift_against_O_pm_per_MV_per_cm": 1.07}, "O": {"coordination": 3.5, "bond_A": 2.153, "bader_charge_e": -1.38, "mean_born_charge_e": -2.6}}, "largest_shear_stress_that_the_held_shape_leaves_GPa": 1.0, "anions'_mean_tetragonal_shift_along_a_b_c_A": [0.09, 0.1, 0.15], "vacancies'_and_guest_anions'_sites": [{"what": "anion vacancy", "bonded_sites": ["Hf", "Hf", "Hf", "Hf"], "nearest_dopant_A": 4.2, "nearest_vacancy_A": 6.3}, {"what": "anion vacancy", "bonded_sites": ["Hf", "Hf", "Hf", "Hf"], "nearest_dopant_A": 4.2, "nearest_vacancy_A": 6.3}], "effective_polar_frequency_per_cm": 244, "ions'_part_of_the_permittivity_33": {"linear": 22.6, "between fields of ±1 MV/cm": 26.0}}}, "monoclinic (P2₁/c)": {"mean_static_permittivity": {"r²SCAN+rVV10": 17.0, "r²SCAN": 17.4, "PBEsol": 17.9, "LDA": 17.1, "HSE06": 16.7}, "static_permittivity's_principal_values": {"r²SCAN+rVV10": [14.7, 17.4, 18.9], "r²SCAN": [15.1, 17.8, 19.3], "PBEsol": [15.5, 18.3, 20.0], "LDA": [14.8, 17.4, 19.1], "HSE06": [14.7, 17.0, 18.5]}, "mean_optical_permittivity": {"r²SCAN+rVV10": 4.46, "r²SCAN": 4.43, "PBEsol": 4.82, "LDA": 4.85, "HSE06": 4.16}, "Hill_bulk_and_shear_moduli_GPa": {"r²SCAN+rVV10": [192, 94]}, "gap_eV": {"r²SCAN+rVV10": 4.16, "r²SCAN": 4.2, "PBEsol": 3.67, "LDA": 3.63, "HSE06": 5.29}, "lattice_constants_A": {"r²SCAN+rVV10": [5.295, 5.138, 5.195], "r²SCAN": [5.32, 5.159, 5.2], "PBEsol": [5.3, 5.143, 5.191], "LDA": [5.248, 5.097, 5.151], "HSE06": [5.326, 5.171, 5.197]}, "what_explains_them_in_r²SCAN+rVV10": {"angles_deg": [90.0, 90.0, 99.0], "volume_per_cation_site_A3": 34.9, "density_g_per_cm3": 9.902, "by_element": {"Er": {"coordination": 6.6, "bond_A": 2.263, "bader_charge_e": 2.21, "mean_born_charge_e": 3.87, "shift_against_O_pm_per_MV_per_cm": 0.5}, "Hf": {"coordination": 6.5, "bond_A": 2.12, "bader_charge_e": 2.71, "mean_born_charge_e": 5.07, "shift_against_O_pm_per_MV_per_cm": 0.51}, "O": {"coordination": 3.4, "bond_A": 2.132, "bader_charge_e": -1.37, "mean_born_charge_e": -2.54}}, "largest_shear_stress_that_the_held_shape_leaves_GPa": 0.6, "vacancies'_and_guest_anions'_sites": [{"what": "anion vacancy", "bonded_sites": ["Er", "Hf", "Hf"], "nearest_dopant_A": 2.1, "nearest_vacancy_A": 5.5}, {"what": "anion vacancy", "bonded_sites": ["Hf", "Hf", "Hf"], "nearest_dopant_A": 3.6, "nearest_vacancy_A": 5.5}], "effective_polar_frequency_per_cm": 336, "ions'_part_of_the_permittivity_33": {"linear": 12.9, "between fields of ±1 MV/cm": 12.9}}}}, "changes": {"from": "HfO2, stress-free", "the polar phase's mean static permittivity": {"r²SCAN+rVV10": 1.0, "r²SCAN": 0.5, "PBEsol": 1.2, "LDA": 1.5, "HSE06": 0.8, "methods_agree_on_the_sign": "yes"}, "the polar phase's e33, in C/m²": {"r²SCAN+rVV10": 0.7, "r²SCAN": 0.61, "PBEsol": 0.74, "LDA": 0.7, "HSE06": 0.71, "methods_agree_on_the_sign": "yes"}, "the polar phase's d33 with its plane clamped, in pm/V": {"r²SCAN+rVV10": 1.85, "r²SCAN": 1.54, "PBEsol": 2.12, "LDA": 1.86, "HSE06": 1.8, "methods_agree_on_the_sign": "yes"}, "the tetragonal phase's mean static permittivity": {"r²SCAN+rVV10": -50.1, "r²SCAN": -92.7, "PBEsol": -55.5, "LDA": -24.5, "HSE06": -53.2, "methods_agree_on_the_sign": "yes"}, "the monoclinic phase's mean static permittivity": {"r²SCAN+rVV10": -0.3, "r²SCAN": -0.2, "PBEsol": -0.3, "LDA": -0.4, "HSE06": -0.3, "methods_agree_on_the_sign": "too close to tell"}}, "r²SCAN+rVV10_structure_of_the_polar_phase": {"cell_A": [[10.482, 0.0, 0.0], [0.0, 10.107, 0.0], [0.0, 0.0, 10.208]], "fractional_positions": {"Er": "0.9850 0.9960 0.0007; 0.7628 0.4819 0.7297; 0.4974 0.4871 0.5009; 0.5144 0.2562 0.2492", "Hf": "0.9832 0.9903 0.5060; 0.0151 0.7570 0.7546; 0.0185 0.7580 0.2489; 0.9797 0.4932 0.9967; 0.9919 0.4946 0.4942; 0.0172 0.2585 0.7515; 0.0203 0.2614 0.2497; 0.7647 0.9895 0.7505; 0.7642 0.9923 0.2597; 0.7404 0.7705 0.0181; 0.7351 0.7565 0.5005; 0.7684 0.4917 0.2487; 0.7347 0.2603 0.9995; 0.7592 0.2539 0.4839; 0.4813 0.9929 0.9990; 0.4766 0.9778 0.4820; 0.4966 0.7651 0.7447; 0.5121 0.7522 0.2427; 0.4827 0.4934 0.0073; 0.5092 0.2625 0.7683; 0.2611 0.9957 0.7500; 0.2613 0.9919 0.2474; 0.2322 0.7576 0.9990; 0.2290 0.7552 0.5028; 0.2691 0.4920 0.7511; 0.2674 0.4902 0.2534; 0.2311 0.2646 0.0060; 0.2382 0.2602 0.5035", "O": "0.8578 0.8510 0.8769; 0.8797 0.8490 0.6282; 0.8654 0.8586 0.3815; 0.8761 0.8547 0.1376; 0.9200 0.5971 0.8222; 0.8235 0.5850 0.5444; 0.9372 0.5905 0.3118; 0.8138 0.5942 0.0662; 0.8704 0.3468 0.8733; 0.8959 0.3537 0.6156; 0.8785 0.3594 0.3677; 0.8843 0.3607 0.1226; 0.9288 0.0902 0.8102; 0.8151 0.0863 0.5783; 0.9215 0.1035 0.3386; 0.8109 0.1038 0.0952; 0.6145 0.8620 0.8734; 0.6222 0.9059 0.6202; 0.6114 0.8743 0.3739; 0.6315 0.9038 0.1273; 0.6064 0.6428 0.6293; 0.6797 0.6534 0.3266; 0.5730 0.6621 0.0685; 0.6122 0.3995 0.8733; 0.6324 0.3266 0.6185; 0.6408 0.3877 0.3723; 0.6362 0.3989 0.1192; 0.6764 0.1493 0.8251; 0.6599 0.1267 0.3666; 0.5650 0.1616 0.0554; 0.3589 0.8611 0.8726; 0.3767 0.8579 0.6198; 0.3625 0.8484 0.3748; 0.3842 0.8566 0.1224; 0.4372 0.5978 0.8329; 0.3273 0.6037 0.5858; 0.4332 0.5891 0.3143; 0.3184 0.5965 0.0760; 0.3666 0.3601 0.8809; 0.3844 0.3524 0.6364; 0.3642 0.3563 0.3807; 0.3748 0.3612 0.1245; 0.4332 0.0860 0.8192; 0.3406 0.1000 0.5737; 0.4249 0.0761 0.3187; 0.3174 0.0917 0.0703; 0.1183 0.8904 0.8693; 0.1324 0.8958 0.6234; 0.1124 0.8959 0.3753; 0.1374 0.8868 0.1272; 0.1798 0.6549 0.8233; 0.0680 0.6591 0.5765; 0.1807 0.6564 0.3288; 0.0636 0.6623 0.0679; 0.1167 0.3957 0.8758; 0.1396 0.3969 0.6251; 0.1216 0.3924 0.3753; 0.1307 0.4035 0.1268; 0.1826 0.1600 0.8269; 0.0760 0.1545 0.5762; 0.1811 0.1572 0.3257; 0.0736 0.1683 0.0810"}}, "notes_on_the_results": {"doubts": ["In every method the tetragonal cell has distorted with the cell's own period, and only 52 to 71% of the Hf and Zr that could have eight bonds keep them. That can halve its permittivity."]}, "run_times": ["one phase's search with PET-MAD, and its r²SCAN+rVV10 relaxations in our DFT code, 3 runs (94 atoms): 1,059 to 1,769 s each on 4 vCPUs (AMD EPYC).", "one phase's search with PET-MAD, and its r²SCAN+rVV10 relaxations in our DFT code, 3 runs (94 atoms): 1,887 to 2,869 s each on 8 vCPUs (AMD EPYC).", "r²SCAN+rVV10 relaxations and responses to fields and strains, for 3 phases, in our DFT code (94 atoms): 4,123 s on 16 vCPUs (AMD EPYC).", "the phases relaxed again in r²SCAN, in our DFT code, with steps from PET-MAD (94 atoms): 212 s on 8 vCPUs (AMD EPYC).", "r²SCAN relaxations and responses to fields and strains, for 3 phases, in our DFT code (94 atoms): 1,737 s on 16 vCPUs (AMD EPYC).", "the phases relaxed again in PBEsol, in our DFT code, with steps from PET-MAD (94 atoms): 118 s on 8 vCPUs (AMD EPYC).", "PBEsol relaxations and responses to fields and strains, for 3 phases, in our DFT code (94 atoms): 1,163 s on 16 vCPUs (AMD EPYC).", "the phases relaxed again in LDA, in our DFT code, with steps from PET-MAD (94 atoms): 121 s on 8 vCPUs (AMD EPYC).", "LDA relaxations and responses to fields and strains, for 3 phases, in our DFT code (94 atoms): 1,026 s on 16 vCPUs (AMD EPYC).", "HSE06 relaxations and responses to fields and strains, for 3 phases, in our DFT code (94 atoms): 504 s on one H200."]}